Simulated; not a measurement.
{"formula": "Ba4PdSi3", "space_group": "Pmm2", "property": "electric field gradients and quadrupole couplings", "method": {"name": "r²SCAN", "program": "our DFT code", "known_error": "In our tests on 74 crystals, 83 quadrupole couplings of various elements lay typically 10% from the measured ones, and within 25% four times in five, though small ones can be far off."}, "notes": ["The gradients are for atoms at rest. Vzz is the tensor's principal value of largest size. A coupling is the size of eQVzz/h, for the isotope's tabulated quadrupole moment Q (Stone, IAEA, INDC(NDS)-0833, 2021). A site's number counts its element's sites in the structure's order.", "The gradient at Pd is what is left of large parts that cancel. In our repeats of gradients over 0.3 × 10²¹ V/m² that passed our other checks, our DFT code's and VASP's sizes differed by over a quarter at 3 of 36 sites of Pd and 12 of 55 of Pt."], "caution": "Some of these results are doubtful; see the notes after them.", "values": {"sites": {"Ba1": {"Vzz_1e21_V_per_m2": 5.72, "asymmetry": 0.2, "Vzz_axis": "along c (towards a neighbouring Pd)", "isotope": "137Ba", "quadrupole_coupling_size_MHz": 32.6, "highest_NQR_line_MHz": 16.4}, "Ba2": {"Vzz_1e21_V_per_m2": -6.21, "asymmetry": 0.1, "Vzz_axis": "along b", "isotope": "137Ba", "quadrupole_coupling_size_MHz": 35.4, "highest_NQR_line_MHz": 17.7}, "Ba3": {"Vzz_1e21_V_per_m2": 2.86, "asymmetry": 0.05, "Vzz_axis": "along c (towards a neighbouring Si)", "isotope": "137Ba", "quadrupole_coupling_size_MHz": 16.3, "highest_NQR_line_MHz": 8.17}, "Ba4": {"Vzz_1e21_V_per_m2": 15.0, "asymmetry": 0.49, "Vzz_axis": "along a", "isotope": "137Ba", "quadrupole_coupling_size_MHz": 85.4, "highest_NQR_line_MHz": 44.4}, "Pd": {"Vzz_1e21_V_per_m2": -10.8, "asymmetry": 0.49, "isotope": "105Pd", "quadrupole_coupling_size_MHz": 173, "highest_NQR_line_MHz": 49.8}, "Si1": {"Vzz_1e21_V_per_m2": 3.57, "asymmetry": 0.71}, "Si2": {"Vzz_1e21_V_per_m2": -1.77, "asymmetry": 0.32}, "Si3": {"Vzz_1e21_V_per_m2": 3.8, "asymmetry": 0.77}}}, "structure": {"cell": {"a": 4.311, "b": 5.056, "c": 11.732}, "sites": [["Ba", "1a", 0, 0, 0], ["Ba", "1b", 0, 0.5, 0.498], ["Ba", "1c", 0.5, 0, 0.7159], ["Ba", "1d", 0.5, 0.5, 0.2156], ["Pd", "1a", 0, 0, 0.3096], ["Si", "1b", 0, 0.5, 0.8002], ["Si", "1c", 0.5, 0, 0.4013], ["Si", "1d", 0.5, 0.5, 0.9158]], "relaxed_in": "r²SCAN", "starting_structure": "a calculated one from the Alexandria database"}, "ground_state": {"method": "r²SCAN", "program": "our DFT code", "energy_above_hull_meV_per_atom": 77, "magnetic_order": "none"}, "notes_on_the_results": {"notes": ["At Pd, Si1, Si2 and Si3, a coarser mesh of k-points may change the gradient by up to a quarter, or by 0.04 × 10²¹ V/m² where it is small."]}, "run_times": {"this_property": ["Our DFT code, r²SCAN single point with electric field gradients, 2 runs (8 atoms): 17 s (720 k-points) and 26 s (1,540 k-points) on 16 vCPUs (AMD EPYC)."]}}